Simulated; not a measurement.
{"formula": "Li6CrCl8", "space_group": "I4/mmm", "property": "orbital make-up of the electronic states", "method": {"name": "r²SCAN+U (U = 1 eV on Cr), with Löwdin's projections of the states", "program": "our DFT code", "known_error": "In our tests on eleven compounds of Cr to Ni, VASP's U, which acts on other orbitals than our DFT code's, gave the d states 1 to 9 points more of the valence edge, in one made the lowest empty state another band's, and moved the d states' centre up by up to 0.4 eV and the anion's p down by up to 0.6 in the five where those were compared, while another choice of orbitals often changes a share by 10 to 60% of itself."}, "notes": ["Our DFT code projects the states on free atoms' orbitals, made orthogonal by Löwdin's method, and our own script averages over energy, so counts and shares are approximate.", "A shell's centre is the mean energy of the middle 80% of its filled states, over all its element's atoms, and its marks are the means around their 10% and 90% points. Its count includes its share of the bonds, so a formally empty shell has one too.", "Energies are from the valence-band top, and states are counted down to −17 eV. A shell may have gaps between its marks, so its centre is a mean and needn't be a level. Weight in a distant band can pull a mark far out, and the centre too.", "The U lowers the filled states of the shell that it acts on and raises the empty ones, so these figures depend on its size.", "The shares of the highest filled and the lowest empty state are means over any states that are degenerate with them. Those within 0.3 eV can differ, since a flatter band nearby can outweigh that state.", "The rest of the states lies in shells that aren't named, such as most elements' outer s, or in no orbital, as between the atoms. Most metals' empty p shells aren't projected on, so their neighbours' counts and shares take in part of that weight.", "The remaining notes are on the crystal's structure and ground state.", "In our tests on five chlorides and bromides, the gap in r²SCAN with a U was up to 1.5 eV too narrow.", "r²SCAN+U can choose the wrong magnetic order, or give one to a crystal that really has none.", "With a U, an order of the d orbitals can distort a crystal far more than it really does."], "caution": "The crystal's structure or ground state is in some doubt; see the notes after the results.", "structure": {"cell": {"a": 7.184, "c": 10.532}, "sites": [["Li", "4c", 0, 0.5, 0], ["Li", "8f", 0.25, 0.25, 0.25], ["Cr", "2a", 0, 0, 0], ["Cl", "4d", 0, 0.5, 0.25], ["Cl", "4e", 0, 0, 0.2566], ["Cl", "8h", 0.2382, 0.2382, 0]], "relaxed_in": "r²SCAN+U (U = 1 eV on Cr)", "starting_structure": "a calculated one from the Alexandria database"}, "values": {"filled_shells": {"Cr 3d": {"electrons_per_atom": 4.6, "centre_eV": -2.32, "lower_mark_eV": -5.3, "upper_mark_eV": -0.4}, "Cl 3p": {"electrons_per_atom": 5.7, "centre_eV": -4.18, "lower_mark_eV": -5.5, "upper_mark_eV": -3.1}}, "shares_within_0.3_eV_of_the_valence_band_top_percent": {"Cr 3d": 67, "Cl 3p": 29, "the rest": 4}, "shares_within_0.3_eV_of_the_conduction_band_bottom_percent": {"Cr 3d": 71, "Cl 3p": 23, "the rest": 5}, "shares_of_the_highest_filled_state_percent": {"Cr 3d": 63, "Cl 3p": 33, "the rest": 3}, "shares_of_the_lowest_empty_state_percent": {"Cr 3d": 73, "Cl 3p": 20, "the rest": 6}, "other_spins_edge_below_the_valence_band_top_eV": 2.75, "other_spins_edge_above_the_conduction_band_bottom_eV": 2.05, "top_and_bottom_have_opposite_spins": false}, "ground_state": {"method": "r²SCAN+U", "program": "our DFT code", "energy_above_hull_meV_per_atom": 8, "magnetic_order": "ferromagnetic"}, "notes_on_the_results": {"notes": ["The remaining notes are on the crystal's structure and ground state.", "The crystal's relaxation began in space group Fm-3m with 15 atoms in the primitive cell, and didn't keep that symmetry.", "The spins lie 7.2 Å or more apart and hardly couple, so they would be paramagnetic at all but the lowest temperatures.", "The electrons with a U may settle in several states, and this is the lowest that a search found in this cell."]}, "run_times": {"this_property": ["Our DFT code, r²SCAN+U single point with density of states (15 atoms, 5×5×5 k-mesh, 11×11×11 k-mesh for the density of states, spin-polarised): 38 s on 16 vCPUs (Intel Xeon)."]}}